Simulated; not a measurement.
{"formula": "Ca3Pt2P4", "space_group": "C2/m", "property": "Bader charges", "method": {"name": "r²SCAN, with Bader's analysis of the density", "program": "our DFT code", "known_error": "In our tests on over 100 crystals, our DFT code's and VASP's mean charges of an element differed by 0.01 e in the median, and by about 0.3 e at most, in perchlorates, where our DFT code's match a calculation with all the electrons."}, "notes": ["Sites are numbered by element in the order of the structure's list, and are given only where an element's atoms differ by 0.05 e or more.", "A Bader charge is not an oxidation state: in a salt it's usually smaller, and in an alloy it also counts how the atoms share the space.", "Our own script averages the atoms' charges, and gives any maximum of the density on a bond between two like atoms of a non-metal or metalloid to those atoms.", "Electrons between the atoms, as in an electride, count as an atom's unless the density has a maximum there.", "The values leave out spin–orbit coupling."], "values": {"mean_charges_e": {"Ca": 1.45, "Pt": -0.97, "P": -0.6}, "charges_of_unlike_sites_e": {"P1": -0.57, "P2": -0.63}, "mean_basin_volumes_Å3": {"Ca": 13.1, "Pt": 25.5, "P": 21.1}}, "structure": {"cell": {"a": 10.752, "b": 4.127, "c": 7.953, "beta": 98.03}, "sites": [["Ca", "2a", 0, 0, 0], ["Ca", "4i", 0.3329, 0, 0.3302], ["Pt", "4i", 0.391, 0, 0.7189], ["P", "4i", 0.0531, 0, 0.3886], ["P", "4i", 0.2753, 0, 0.9416]], "relaxed_in": "r²SCAN", "starting_structure": "a calculated one from the Alexandria database"}, "ground_state": {"method": "r²SCAN", "program": "our DFT code", "energy_above_hull_meV_per_atom": 41, "magnetic_order": "none"}, "run_times": {"this_property": ["Our DFT code, r²SCAN single point with Bader charges (9 atoms, 576 k-points): 11 s on 16 vCPUs (AMD EPYC)."]}}